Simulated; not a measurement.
{"formula": "NdYS3", "space_group": "Pnma", "property": "band gap", "method": {"name": "HSE06, without phonons or spin–orbit coupling", "program": "our DFT code", "known_error": "In our tests on six semiconductors with 4f electrons in the core, HSE06's gap was narrower than the measured one, mostly an edge of absorption, by 0.35 eV on average and by up to 0.6."}, "notes": ["Real 4f levels can lie within the gap, and absorb light below it.", "The remaining notes are on the crystal's structure and ground state.", "Nd is calculated as trivalent, with its 4f electrons held in the core, so their moment and levels are left out. Its PAW file is pslibrary's, regenerated with an added f projector that was set by agreement with VASP."], "structure": {"cell": {"a": 7.417, "b": 3.989, "c": 15.397}, "sites": [["Nd", "4c", 0.1431, 0.25, 0.2013], ["Y", "4c", 0.2692, 0.25, 0.9568], ["S", "4c", 0.0119, 0.25, 0.3947], ["S", "4c", 0.1494, 0.25, 0.7843], ["S", "4c", 0.3742, 0.25, 0.5625]], "relaxed_in": "r²SCAN", "starting_structure": "a calculated one from the Alexandria database"}, "values": {"band_gap_eV": 1.53, "gap_type": "direct", "valence_top_at": "Γ", "conduction_bottom_at": "Γ", "least_direct_gap_eV": 1.53}, "ground_state": {"method": "r²SCAN", "program": "our DFT code", "energy_above_hull_meV_per_atom": 1, "band_gap_eV": 1.08, "magnetic_order_without_4f_moments": "none"}, "run_times": {"this_property": ["Our DFT code, HSE06 single point with band energies (20 atoms, 32 k-points, bands at 2 k-points): 1.9 min on 32 vCPUs (Intel Xeon)."]}}